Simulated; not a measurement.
{"formula": "Nb2Ir2GaSb", "space_group": "I-42d", "property": "point defect", "of": {"defect": "Sb vacancy"}, "method": {"name": "HSE06 supercell at one k-point, with the atoms held where r²SCAN left them after a search in PBEsol, and corrected for its size", "program": "VASP 6.6.1, with our DFT code for the band gap and the permittivities, and pydefect 0.10.1 for the correction"}, "notes": ["Charges from +3 to −3 were calculated, in a supercell of 60 atoms whose images lie 11.4 Å apart. There, at one mean-value k-point, away from Γ, VASP relaxed 17 defect structures with PBEsol, and then, with r²SCAN, the best at each charge that the defect held. A relaxation stops, often at its first step in the second functional, once it is predicted to gain under 4 meV more in the first or 8 meV in the second, and that gain is counted. One that runs out of steps may have up to 50 meV left. The size correction (after Kumagai and Oba) uses a static permittivity of 28, from our DFT code's perturbation theory with r²SCAN. That functional gives this crystal a direct gap of only 0.55 eV, so the permittivity is a rough one, from a coarse k-mesh that avoids the points of high symmetry.", "Each charge's spin was chosen at a k-point that splits degenerate levels, and in PBEsol unless another came close there, so a higher one may be the true one.", "The remaining notes are on the crystal's structure and ground state.", "In an intermetallic compound, boride, carbide or silicide of a transition metal, the gap in r²SCAN can be too wide as well as too narrow."], "caution": "Some of these results are doubtful; see the notes after them.", "values": {"host_band_gap_eV": 0.97, "stable_charges": null, "transition_levels": [{"charges": "+1/0", "above_valence_band_eV": null, "below_conduction_band_eV": null}]}, "structure": {"cell": {"a": 6.107, "c": 12.198}, "sites": [["Nb", "8c", 0, 0, 0.2445], ["Ir", "8d", 0.2458, 0.25, 0.125], ["Ga", "4a", 0, 0, 0], ["Sb", "4b", 0, 0, 0.5]], "relaxed_in": "r²SCAN", "starting_structure": "a calculated one from the Open Quantum Materials Database"}, "ground_state": {"method": "r²SCAN", "program": "our DFT code", "energy_above_hull_meV_per_atom": 0, "magnetic_order": "none"}, "notes_on_the_results": {"notes": ["VASP then ran HSE06 on three of the defect's structures and on the perfect cell, with the atoms held. Those are the states that were stable in r²SCAN or might become so, and the hybrid hasn't tested any other charge. The valence-band top is the perfect cell's highest level, moved by r²SCAN's step from its k-point to the true top, and the gap of 1.0 eV is HSE06's by our DFT code. These values leave out spin–orbit coupling, which narrows the ground state's gap by 0.02 eV.", "The study in r²SCAN has these doubts. A separate search, for the crystal's doping limits, found this defect lower, with a formation energy at the valence-band top of 4.48 eV at a charge of −1. So which charges are stable isn't settled, nor is any level or energy that this undercuts. The hybrid ran only on its structures, so a level beside a charge of −1 isn't settled here either.", "A charge of −3 isn't counted, since its last carriers may belong to the host, and stay near the defect only in so small a cell. But it may be a real state of the defect.", "As the Fermi level rises through the gap, the defect's charge seems to go from +1 to 0, then −3. (+1/0) isn't settled, and came out 0.48 eV above the valence-band top and 0.50 eV below the conduction-band bottom. (0/−3) isn't settled: at a charge of −1, a further hole may well be held like the one before it, but this method can't show by how much. The charge of 0 may not be stable at all, since the state at a charge of −2 may lie lower.", "Counting from the valence-band top, the study from r²SCAN's energies, in the same gap, has (+1/0) at 0.50 eV. Not all of that study's levels are settled.", "At a charge of +1, its 4 nearest Ir (at first 2.66 Å away) move about 0.05 Å inwards, and its 6 nearest Nb (at first 3.05 to 3.12 Å away) move by under 0.05 Å on average. At a charge of 0, with one unpaired electron and 36% of the atoms' spin on two Nb, its 4 nearest Ir (at first 2.66 Å away) move about 0.05 Å inwards, and its 6 nearest Nb (at first 3.05 to 3.12 Å away) move about 0.05 Å inwards. At a charge of −3, with two unpaired electrons and 65% of the atoms' spin on six Nb, its 4 nearest Ir (at first 2.66 Å away) move by under 0.05 Å on average, and its 6 nearest Nb (at first 3.05 to 3.12 Å away) move about 0.1 Å inwards.", "These further numbers aren't settled. By HSE06's own states, at +1, 0 and −3, (0/−3) lies 0.13 eV below the conduction-band bottom."], "on_the_method": {"known_error": "This sort of defect wasn't checked systematically, but donors' levels deeper than 0.1 eV were 0.3 eV from measured ones on average, and anion vacancies' 0.5 eV."}}, "run_times": {"this_property": ["Our DFT code, r²SCAN single point (12 atoms, 36 k-points): 15 s on 4 vCPUs (Intel Xeon).", "Our DFT code, HSE06 single point with band energies (12 atoms, 75 k-points, bands at 4 k-points): 89 s on 16 vCPUs (AMD EPYC).", "Our DFT code, r²SCAN single point with band energies (12 atoms, 75 k-points, bands at 4 k-points): 15 s on 4 vCPUs (Intel Xeon).", "Our DFT code, r²SCAN DFPT permittivity and Born charges with their ground state (12 atoms, 32 k-points): 17 min on 4 vCPUs (Intel Xeon).", "Our DFT code, r²SCAN DFPT Γ-point phonons with their ground state (12 atoms, 32 k-points): 15 min on 16 vCPUs (Intel Xeon).", "pydefect, finite-size charge corrections, 22 runs: 2 to 3 s each on 4 vCPUs (AMD EPYC), summing to 51 s.", "Its runs, timed or not, include those on the perfect crystal, and the semilocal search for the defect's structures."]}}